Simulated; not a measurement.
{"material": "amorphous SiO₂/largely crystalline HfO₂ with an oxide layer of 75% Ce and 25% V", "family": "dipole layers between amorphous silica and largely crystalline hafnia", "design": {"dopant": "V", "codopant": "Ce", "share": 75}, "added_cations_1e14_per_cm2": {"Ce": 5.44, "V": 1.81}, "method": "Learned potentials made this structure. NEP89 quenched the two films, and PET-MAD relaxed them, and then, with every mass set to 25 u, melted the middle of the stack at 5000 K, held it at 3200 K for 4.5 ps, cooled it to 1400 K in 9 ps and then to 100 K, and relaxed it. r²SCAN at 500 eV (PAW, Γ point, dipole correction) then relaxed it for up to 12 steps, towards 0.12 eV/Å. Atoms tagged 0 stayed where the potentials put them, and those tagged 2 moved as one body. The undoped stacks' and crystalline oxides' values were calculated beforehand in the DFT code, with the same PAW files. A threshold shift is the vacuum step of a blank, which is the same stack with a layer of HfO₂, less this stack's.", "check_against_measurements": "This method missed its check: for six elements, differences between mean shifts were 0.32 V off, where 0.25 was allowed and predicting no change gives 0.44. That supports a large change's direction, and not its size. The other quantities are unchecked. No measured shift was compared for Ce. No measured shift was compared for V.", "limits": "There is no silicon channel, gate metal or fixed charge, and the layer was put at the interface by hand. The potentials have no explicit long-range electrostatics. PET-MAD's energies favour large dipoles more than r²SCAN's do, so it probably exaggerates differences between layers. The slab's free faces can set its gap. The melt's height is fixed by an assumed volume for each oxide, which the added thickness mostly repeats.", "note": "This is one small glass. Its step scatters from glass to glass by 0.6 to 1.2 V, depending on the layer, so only the mean of many is a prediction. A state's shares are as the DFT code divides it among the atoms, and another division would give other shares.", "zero_of_the_shifts": "The blank only adds HfO₂ to HfO₂, which should shift nothing, yet its vacuum step lies 0.26 ± 0.05 V from that of the stack with no layer, for an unknown cause. So the zero of these shifts is unsure by about that much, and those from the blank were mostly more negative than the measured ones.", "threshold_shift_of_all_cells_V": {"mean": -0.461, "standard_error": 0.061, "cells": 122, "mean_from_the_stack_with_no_layer": -0.198}, "r2SCAN": {"vacuum_step_hafnia_less_silica_eV": -1.149, "slab_gap_eV": 1.194, "highest_filled_state_shares": {"O": 0.93, "Si": 0.0, "Hf": 0.03, "Ce": 0.04, "V": 0.0}, "lowest_empty_state_shares": {"O": 0.03, "Si": 0.0, "Hf": 0.0, "Ce": 0.96, "V": 0.01}, "threshold_shift_V": -0.22, "largest_force_left_eV_per_angstrom": 0.108, "dopants": {"Ce": {"effective_coordination_number": 4.39, "oxygen_bond_angstrom": 2.185, "share_of_its_oxygens_on_Si": 0.2, "share_of_its_oxygens_on_Hf": 0.76}, "V": {"effective_coordination_number": 3.89, "oxygen_bond_angstrom": 1.715, "share_of_its_oxygens_on_Si": 0.29, "share_of_its_oxygens_on_Hf": 0.43}}, "Si_O_Si_bridges": 43, "oxygens_on_one_Si": 10, "O_O_bonds": 0}, "structure_from_the_learned_potentials": {"cell_angstrom": [10.5, 10.5, 30.0], "elements": "O O Si O O O O Si Si O O Si O O O Si O O Si Si Si O O Si O O O Si O O Si Si O O O O O Si Si O O O Si Si O O Si O O Si O O O O O O O O O Si O Si Si O O O O Si Si O O Si Hf O O O Hf Hf O O O Hf O Hf O Hf Hf O O Hf Hf O O O O Hf O O O O Hf Hf O Hf Hf O O O O O O O O O Hf Hf Hf Hf O O O O O Hf O O Hf O O O O Hf O O O Hf Hf O O O Hf O O O O Ce O O Ce O Ce O O O O O O V O O O O Ce Ce O O V Ce O", "tags": "1000101110101100011011011111001100111011010100010001010111100101000010001122121211112122222221222112121221121122111212221221111111121222112212211111111111111111111111111", "positions_angstrom": [[1.282, 2.43, 12.808], [0.514, 7.755, 8.145], [7.578, 5.099, 6.184], [5.448, 2.96, 7.538], [8.312, 4.493, 11.444], [6.96, 9.418, 5.967], [10.452, 0.454, 12.322], [8.497, 2.969, 11.07], [2.944, 0.354, 9.706], [1.35, 4.02, 5.6], [8.437, 7.133, 15.066], [0.034, 3.964, 6.584], [1.683, 4.69, 11.669], [4.908, 8.809, 12.889], [3.249, 5.728, 5.83], [6.077, 6.374, 8.438], [7.47, 6.648, 5.61], [10.012, 6.35, 10.027], [1.857, 3.918, 13.072], [3.808, 7.034, 6.594], [5.052, 5.082, 10.835], [5.704, 4.649, 12.253], [5.039, 7.69, 5.765], [9.598, 9.639, 12.609], [1.435, 7.276, 11.593], [9.703, 8.675, 11.319], [7.707, 2.475, 9.718], [4.942, 8.206, 14.413], [6.71, 7.757, 7.871], [0.316, 5.029, 7.775], [7.86, 0.901, 9.296], [4.378, 10.234, 12.328], [4.504, 6.445, 7.968], [2.979, 3.756, 7.671], [3.382, 3.739, 13.5], [3.925, 10.126, 10.762], [10.348, 8.989, 13.893], [4.164, 3.02, 8.495], [10.311, 7.174, 11.404], [1.707, 1.107, 10.451], [4.05, 3.232, 5.347], [2.035, 5.989, 9.399], [5.555, 2.891, 5.932], [0.652, 1.654, 11.518], [9.461, 0.794, 8.778], [3.743, 1.508, 8.903], [9.966, 0.881, 7.248], [7.627, 0.042, 10.638], [0.534, 10.145, 6.936], [2.902, 4.169, 6.08], [2.411, 9.718, 8.675], [6.113, 6.046, 10.023], [6.595, 4.036, 5.42], [6.148, 8.808, 15.325], [0.008, 2.388, 6.972], [8.08, 10.004, 13.054], [9.62, 6.502, 12.682], [5.339, 6.613, 14.17], [3.496, 8.49, 15.087], [0.559, 6.25, 8.786], [9.084, 4.483, 6.018], [7.264, 0.581, 12.139], [1.488, 8.949, 7.59], [4.53, 3.884, 9.855], [8.576, 0.774, 6.438], [6.12, 1.372, 5.757], [6.996, 5.216, 7.719], [7.029, 0.372, 6.693], [2.29, 6.032, 10.99], [2.605, 8.134, 6.704], [6.599, 0.377, 8.317], [6.583, 7.89, 6.246], [10.235, 4.48, 18.391], [9.437, 4.498, 16.522], [6.499, 5.448, 24.645], [1.58, 0.2, 22.839], [3.659, 3.731, 20.471], [2.691, 8.946, 23.121], [1.837, 8.01, 18.298], [9.356, 3.698, 22.64], [7.928, 1.92, 20.929], [3.18, 9.136, 16.983], [3.14, 5.685, 15.468], [7.265, 3.809, 20.385], [4.056, 1.95, 24.609], [7.483, 4.16, 16.598], [0.104, 0.196, 24.226], [4.11, 0.2, 22.645], [9.305, 1.949, 24.6], [2.694, 1.949, 23.13], [7.941, 5.447, 23.117], [9.304, 5.452, 24.596], [6.5, 8.942, 24.645], [2.779, 1.937, 21.01], [1.248, 1.948, 24.653], [5.355, 0.194, 24.23], [4.107, 3.696, 22.646], [0.681, 7.026, 15.758], [3.157, 0.336, 13.159], [6.826, 3.695, 22.838], [5.268, 7.485, 20.697], [5.354, 7.194, 24.223], [3.873, 0.51, 16.082], [5.354, 3.695, 24.231], [7.942, 1.946, 23.123], [0.057, 5.965, 19.692], [5.47, 4.608, 20.317], [1.577, 3.697, 22.84], [3.86, 10.333, 18.472], [5.378, 1.494, 19.91], [9.354, 7.196, 22.634], [6.827, 0.196, 22.836], [9.068, 7.871, 18.376], [6.551, 5.838, 17.157], [0.115, 9.333, 18.342], [0.102, 3.697, 24.228], [8.886, 7.291, 20.28], [2.691, 5.449, 23.123], [1.246, 5.45, 24.647], [9.358, 0.201, 22.638], [2.522, 5.29, 21.006], [4.105, 7.195, 22.639], [6.499, 1.944, 24.649], [3.648, 0.123, 20.385], [6.692, 10.111, 18.166], [8.196, 4.175, 18.716], [7.099, 0.108, 20.023], [8.079, 5.466, 21.072], [0.254, 2.927, 19.419], [5.057, 3.906, 16.144], [1.639, 2.423, 15.728], [0.102, 7.197, 24.22], [3.748, 3.558, 18.515], [1.573, 7.198, 22.828], [4.057, 8.945, 24.596], [7.941, 8.946, 23.115], [4.905, 4.674, 14.312], [2.841, 8.815, 21.035], [6.825, 7.196, 22.828], [1.248, 8.944, 24.645], [1.779, 7.183, 20.126], [9.306, 8.948, 24.591], [4.055, 5.45, 24.601], [5.698, 0.706, 12.416], [1.319, 9.919, 16.679], [4.4, 5.586, 17.64], [0.161, 8.426, 20.32], [0.984, 4.67, 14.234], [6.987, 8.157, 17.206], [9.313, 9.186, 16.4], [7.699, 5.72, 13.037], [7.981, 9.009, 21.043], [1.404, 0.133, 19.52], [3.853, 6.099, 11.267], [7.93, 2.049, 12.304], [1.515, 4.974, 17.352], [6.81, 7.234, 19.544], [1.49, 5.466, 15.72], [9.247, 0.171, 19.24], [4.69, 7.698, 17.335], [6.91, 2.356, 17.232], [5.399, 9.442, 20.614], [4.992, 1.648, 17.511], [0.046, 1.23, 20.571], [7.057, 4.379, 14.549], [3.855, 6.788, 19.566], [9.799, 8.05, 15.285], [1.945, 0.832, 14.859], [10.072, 2.621, 10.836]]}, "structure_after_r2SCAN": {"cell_angstrom": [10.5, 10.5, 30.0], "elements": "O O Si O O O O Si Si O O Si O O O Si O O Si Si Si O O Si O O O Si O O Si Si O O O O O Si Si O O O Si Si O O Si O O Si O O O O O O O O O Si O Si Si O O O O Si Si O O Si Hf O O O Hf Hf O O O Hf O Hf O Hf Hf O O Hf Hf O O O O Hf O O O O Hf Hf O Hf Hf O O O O O O O O O Hf Hf Hf Hf O O O O O Hf O O Hf O O O O Hf O O O Hf Hf O O O Hf O O O O Ce O O Ce O Ce O O O O O O V O O O O Ce Ce O O V Ce O", "tags": "1000101110101100011011011111001100111011010100010001010111100101000010001122121211112122222221222112121221121122111212221221111111121222112212211111111111111111111111111", "positions_angstrom": [[1.272, 2.302, 12.814], [0.514, 7.755, 8.145], [7.578, 5.099, 6.184], [5.448, 2.96, 7.538], [8.311, 4.445, 11.452], [6.96, 9.418, 5.967], [10.451, 0.312, 12.264], [8.488, 2.914, 11.089], [2.96, 0.34, 9.71], [1.35, 4.02, 5.6], [8.415, 6.95, 15.069], [0.034, 3.964, 6.584], [1.685, 4.591, 11.64], [4.899, 8.71, 12.892], [3.249, 5.728, 5.83], [6.077, 6.374, 8.438], [7.47, 6.648, 5.61], [10.012, 6.298, 10.03], [1.865, 3.785, 13.032], [3.808, 7.034, 6.594], [5.053, 5.062, 10.83], [5.716, 4.587, 12.226], [5.039, 7.69, 5.765], [9.571, 9.541, 12.636], [1.421, 7.189, 11.626], [9.612, 8.527, 11.382], [7.695, 2.446, 9.732], [4.916, 8.062, 14.403], [6.71, 7.757, 7.871], [0.316, 5.029, 7.775], [7.861, 0.88, 9.299], [4.366, 10.151, 12.348], [4.504, 6.445, 7.968], [2.979, 3.756, 7.671], [3.402, 3.646, 13.411], [3.925, 10.094, 10.77], [10.302, 8.893, 13.935], [4.164, 3.02, 8.495], [10.302, 7.063, 11.441], [1.709, 1.078, 10.438], [4.05, 3.232, 5.347], [2.033, 5.985, 9.404], [5.555, 2.891, 5.932], [0.638, 1.554, 11.518], [9.461, 0.794, 8.778], [3.743, 1.508, 8.903], [9.966, 0.881, 7.248], [7.637, 0.008, 10.636], [0.534, 10.145, 6.936], [2.902, 4.169, 6.08], [2.411, 9.718, 8.675], [6.102, 6.042, 10.022], [6.595, 4.036, 5.42], [6.089, 8.652, 15.366], [0.008, 2.388, 6.972], [8.066, 9.956, 13.069], [9.656, 6.354, 12.727], [5.35, 6.474, 14.159], [3.445, 8.237, 15.054], [0.559, 6.25, 8.786], [9.084, 4.483, 6.018], [7.257, 0.526, 12.14], [1.488, 8.949, 7.59], [4.528, 3.874, 9.85], [8.576, 0.774, 6.438], [6.12, 1.372, 5.757], [6.996, 5.216, 7.719], [7.029, 0.372, 6.693], [2.282, 5.96, 10.997], [2.605, 8.134, 6.704], [6.599, 0.377, 8.317], [6.583, 7.89, 6.246], [10.219, 4.11, 18.352], [9.431, 4.146, 16.477], [6.503, 5.047, 24.651], [1.584, -0.201, 22.845], [3.685, 3.342, 20.483], [2.695, 8.546, 23.127], [1.836, 7.654, 18.299], [9.361, 3.297, 22.646], [7.935, 1.542, 20.931], [3.141, 8.812, 16.977], [3.136, 5.464, 15.475], [7.28, 3.439, 20.386], [4.06, 1.549, 24.615], [7.478, 3.864, 16.555], [0.108, -0.205, 24.232], [4.114, -0.201, 22.651], [9.309, 1.548, 24.606], [2.698, 1.548, 23.136], [7.945, 5.046, 23.123], [9.308, 5.051, 24.602], [6.504, 8.542, 24.651], [2.778, 1.559, 21.01], [1.252, 1.547, 24.659], [5.359, -0.207, 24.236], [4.111, 3.296, 22.652], [0.672, 6.798, 15.739], [3.165, 0.244, 13.2], [6.83, 3.294, 22.844], [5.248, 7.103, 20.72], [5.358, 6.794, 24.229], [3.824, 0.204, 16.113], [5.359, 3.295, 24.237], [7.946, 1.546, 23.128], [0.041, 5.573, 19.679], [5.49, 4.225, 20.363], [1.581, 3.297, 22.845], [3.875, 9.947, 18.479], [5.364, 1.128, 19.918], [9.358, 6.795, 22.64], [6.831, -0.205, 22.841], [9.044, 7.511, 18.366], [6.59, 5.545, 17.153], [0.119, 8.962, 18.366], [0.106, 3.296, 24.234], [8.87, 6.903, 20.267], [2.695, 5.048, 23.129], [1.25, 5.049, 24.653], [9.362, -0.2, 22.644], [2.532, 4.892, 21.0], [4.109, 6.794, 22.645], [6.503, 1.543, 24.655], [3.633, -0.272, 20.388], [6.707, 9.762, 18.208], [8.178, 3.823, 18.693], [7.092, -0.272, 20.066], [8.094, 5.076, 21.074], [0.258, 2.534, 19.322], [5.065, 3.694, 16.085], [1.815, 2.341, 15.716], [0.106, 6.796, 24.226], [3.798, 3.224, 18.517], [1.578, 6.797, 22.834], [4.061, 8.544, 24.601], [7.945, 8.545, 23.121], [4.91, 4.532, 14.28], [2.85, 8.405, 21.032], [6.829, 6.796, 22.834], [1.252, 8.543, 24.651], [1.77, 6.79, 20.12], [9.31, 8.547, 24.596], [4.059, 5.049, 24.606], [5.694, 0.618, 12.428], [1.307, 9.651, 16.733], [4.407, 5.264, 17.634], [0.156, 8.024, 20.322], [0.984, 4.502, 14.21], [6.971, 7.839, 17.202], [9.342, 8.924, 16.448], [7.684, 5.659, 13.048], [7.984, 8.62, 21.046], [1.421, -0.256, 19.568], [3.844, 6.052, 11.284], [7.908, 2.001, 12.318], [1.496, 4.732, 17.358], [6.773, 6.848, 19.564], [1.492, 5.226, 15.728], [9.259, -0.203, 19.274], [4.674, 7.358, 17.295], [6.871, 2.05, 17.135], [5.392, 9.059, 20.628], [4.972, 1.314, 17.515], [0.047, 0.87, 20.582], [7.073, 4.255, 14.507], [3.858, 6.4, 19.55], [9.805, 7.847, 15.281], [1.92, 0.665, 14.937], [10.056, 2.544, 10.869]]}, "run_times": ["melt and quench of 2 cells with the learned potential PET-MAD, 64 runs (169 atoms): 2,076 to 7,426 s each on 4 vCPUs (AMD EPYC, Intel Xeon).", "r²SCAN relaxation, 126 runs (169 atoms): 527 to 4,284 s each on 16 vCPUs (AMD EPYC, Intel Xeon).", "HSE06 single point, 4 runs (169 atoms): 1,064 to 1,341 s each on 16 vCPUs (AMD EPYC, Intel Xeon).", "r²SCAN relaxation, with no result as it passed its time limit: 21,604 s on 16 vCPUs (Intel Xeon)."]}